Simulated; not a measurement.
{"series": "Reduction of Ge(IV) with n × chloride, at a net charge of 0, to Ge(II), with a proton for each electron", "what_changes": "the number of ligands, n", "about": "These values are gathered from the members' own records, and the series may have further members that aren't given here. A pair of members is compared in the methods that have both. The methods disagree on it if two put it in opposite orders, each by more than any stated margin, and it's otherwise too close to tell if one is within that margin. Signs are counted likewise. A percentage is null where the mean size is within the margin. Agreement between methods doesn't show that they're right.", "quantities": [{"quantity": "standard potential against the hydrogen electrode, in V, with 12 outer waters", "methods_and_checks": ["Single points in def2-TZVPD and SMD water, with any CCSD(T) in a local approximation (DLPNO) and near its basis limit, on B3LYP-D4's structures and vibrations of the lowest forms that a learned potential proposed, at 25 °C. Any CCSD(T) has ωB97M-V's outer waters. All methods share their arrangements, which scatter by about 6 kJ/mol a solute, so small differences between members may be chance. Against 76 potentials that were measured, or follow from measured constants, ωB97M-V's values with 12 outer waters were 0.20 V off on average (34% of their mean size), with a mean error of +0.12. The other methods' average misses were: PBE0-D3(BJ) 0.19, r²SCAN-D4 0.31, CCSD(T) 0.08 (on 12). Between like-charged cases that differ only in the ion or the ligand, the 104 changes were off by 35% of their measured mean size, and 96% of the 83 of 0.2 V or more had the right sign. Within one oxidation state, the 46 changes were off by 14% of their measured mean size, and 100% of the 35 of 0.2 V or more had the right sign. The check of ωB97M-V, whose marks were 0.3 V, 50% and 85%, was passed."], "members": [{"member": "n = 1", "note": "[GeCl(OH)₃] + 2 H⁺ + 2 e⁻ ⇌ [GeCl(OH)(H₂O)] + H₂O.", "ωB97M-V": -0.17, "PBE0-D3(BJ)": -0.18, "r²SCAN-D4": -0.25}, {"member": "n = 2", "note": "[GeCl₂(OH)₂(H₂O)] + 2 H⁺ + 2 e⁻ ⇌ [GeCl₂(H₂O)] + 2 H₂O.", "ωB97M-V": -0.08, "PBE0-D3(BJ)": -0.01, "r²SCAN-D4": -0.16, "CCSD(T)": 0.01}], "agreement": {"margin": 0.05, "all methods": {"on_each_member's_sign": {"agree": 1, "disagree": 0, "too_close_to_tell": 1}, "on_each_pair's_order": {"agree": 1, "disagree": 0}}, "PBE0-D3(BJ) against ωB97M-V": {"on_each_member's_sign": {"agree": 1, "disagree": 0, "too_close_to_tell": 1}, "on_each_pair's_order": {"agree": 1, "disagree": 0}, "mean_difference": 0.03, "mean_absolute_difference_as_percent_of_the_mean_size": 32.0, "mean_absolute_difference_in_changes_between_members_as_percent_of_their_mean_size": 88.9}, "r²SCAN-D4 against ωB97M-V": {"on_each_member's_sign": {"agree": 2, "disagree": 0}, "on_each_pair's_order": {"agree": 1, "disagree": 0}, "mean_difference": -0.08, "mean_absolute_difference_as_percent_of_the_mean_size": 64.0, "mean_absolute_difference_in_changes_between_members_as_percent_of_their_mean_size": 0.0}}}, {"quantity": "standard potential against the hydrogen electrode, in V, with no outer waters", "methods_and_checks": ["Single points in def2-TZVPD and SMD water, with any CCSD(T) in a local approximation (DLPNO) and near its basis limit, on B3LYP-D4's structures and vibrations of the lowest forms that a learned potential proposed, at 25 °C. Each species' form was chosen by ωB97M-V, allowing for outer waters, and so needn't be its lowest without them, or in another method. Against 76 potentials that were measured, or follow from measured constants, ωB97M-V's values with no outer waters were 0.47 V off on average (83% of their mean size), with a mean error of +0.43. The other methods' average misses were: PBE0-D3(BJ) 0.36, r²SCAN-D4 0.27, LC-ωPBE-D3(BJ) 0.44, CCSD(T) 0.29 (on 12). Between like-charged cases that differ only in the ion or the ligand, the 104 changes were off by 29% of their measured mean size, and 99% of the 83 of 0.2 V or more had the right sign. Within one oxidation state, the 46 changes were off by 18% of their measured mean size, and 100% of the 35 of 0.2 V or more had the right sign. The check of ωB97M-V, whose marks were 0.3 V, 50% and 85%, was missed."], "members": [{"member": "n = 1", "note": "[GeCl(OH)₃] + 2 H⁺ + 2 e⁻ ⇌ [GeCl(OH)(H₂O)₂].", "ωB97M-V": -0.24, "PBE0-D3(BJ)": -0.25, "r²SCAN-D4": -0.34, "LC-ωPBE-D3(BJ)": -0.4, "CCSD(T)": -0.23}, {"member": "n = 2", "note": "[GeCl₂(OH)₂(H₂O)] + 2 H⁺ + 2 e⁻ ⇌ [GeCl₂(H₂O)] + 2 H₂O.", "ωB97M-V": 0.03, "PBE0-D3(BJ)": 0.04, "r²SCAN-D4": -0.09, "LC-ωPBE-D3(BJ)": -0.1, "CCSD(T)": 0.12}], "agreement": {"margin": 0.05, "all methods": {"on_each_member's_sign": {"agree": 1, "disagree": 1}, "on_each_pair's_order": {"agree": 1, "disagree": 0}}, "PBE0-D3(BJ) against ωB97M-V": {"on_each_member's_sign": {"agree": 1, "disagree": 0, "too_close_to_tell": 1}, "on_each_pair's_order": {"agree": 1, "disagree": 0}, "mean_difference": 0.0, "mean_absolute_difference_as_percent_of_the_mean_size": 7.4, "mean_absolute_difference_in_changes_between_members_as_percent_of_their_mean_size": 7.4}, "r²SCAN-D4 against ωB97M-V": {"on_each_member's_sign": {"agree": 1, "disagree": 0, "too_close_to_tell": 1}, "on_each_pair's_order": {"agree": 1, "disagree": 0}, "mean_difference": -0.11, "mean_absolute_difference_as_percent_of_the_mean_size": 81.5, "mean_absolute_difference_in_changes_between_members_as_percent_of_their_mean_size": 7.4}, "LC-ωPBE-D3(BJ) against ωB97M-V": {"on_each_member's_sign": {"agree": 1, "disagree": 0, "too_close_to_tell": 1}, "on_each_pair's_order": {"agree": 1, "disagree": 0}, "mean_difference": -0.145, "mean_absolute_difference_as_percent_of_the_mean_size": 107.4, "mean_absolute_difference_in_changes_between_members_as_percent_of_their_mean_size": 11.1}, "CCSD(T) against ωB97M-V": {"on_each_member's_sign": {"agree": 1, "disagree": 0, "too_close_to_tell": 1}, "on_each_pair's_order": {"agree": 1, "disagree": 0}, "mean_difference": 0.05, "mean_absolute_difference_as_percent_of_the_mean_size": 37.0, "mean_absolute_difference_in_changes_between_members_as_percent_of_their_mean_size": 29.6}}}]}